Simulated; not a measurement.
{"formula": "La2MnPt3Si4", "space_group": "P-4m2", "property": "relaxed structure and formation energy", "method": {"name": "r²SCAN", "program": "dft", "known_error": "On magnetic metals in our tests, it missed measured formation enthalpies by 0.08 eV per atom and volumes by 2% on average. Its competing phases and elements may have used one too. Put on one zero, their energies agreed within 0.13 meV per atom in nine of ten, but about one magnetic run in fifty ended in another state."}, "notes": ["A learned potential took the relaxation's first steps, and DFT finished it. No distortion of lower symmetry was looked for, except any that an order of spins or orbitals brings, so the crystal may be unstable against one.", "The values with spin–orbit coupling rest on a further run, with no atom moved and the spins started along c. All the others leave it out.", "The hull is built from a list of measured and predicted phases of these elements, in the same method. Most of those were relaxed by a learned potential and then loosely by DFT, which in a few left the potential's cell as it was.", "In our tests the cohesive energies of 22 transition metals missed by 0.4 eV per atom on average, and a compound carries its elements' errors in proportion.", "The states at the Fermi level are averaged over about 0.1 eV.", "A label such as Pt1 counts that element's sites, in the structure's order.", "The formation energy is relative to double hcp La, antiferromagnetic δ-Mn (lower in r²SCAN than its usual form), fcc Pt and diamond Si.", "Our list of phases has no other structure of this formula, so none was compared.", "r²SCAN can give a metal moments that are too large, or that the real one lacks, and can choose the wrong order."], "caution": "Some of these results are doubtful; see the notes after them.", "structure": {"cell": {"a": 4.238, "c": 10.215}, "sites": [["La", "2g", 0, 0.5, 0.2553], ["Mn", "1a", 0, 0, 0], ["Pt", "1b", 0.5, 0.5, 0], ["Pt", "2g", 0, 0.5, 0.6182], ["Si", "1c", 0.5, 0.5, 0.5], ["Si", "1d", 0, 0, 0.5], ["Si", "2g", 0, 0.5, 0.8627]], "relaxed_in": "r²SCAN", "before_relaxation": {"source": "a calculated one from the Alexandria database", "space_group": "P-4m2", "cell": {"a": 4.255, "c": 10.122}, "sites": [["La", "2g", 0, 0.5, 0.2539], ["Mn", "1a", 0, 0, 0], ["Pt", "1b", 0.5, 0.5, 0], ["Pt", "2g", 0, 0.5, 0.6205], ["Si", "1c", 0.5, 0.5, 0.5], ["Si", "1d", 0, 0, 0.5], ["Si", "2g", 0, 0.5, 0.8686]]}}, "values": {"formation_energy_eV_per_atom": -1.084, "energy_above_hull_meV_per_atom": 0, "cohesive_energy_eV_per_atom": 5.76, "band_gap_eV": 0.0, "states_at_fermi_level_per_eV_per_atom": 0.38, "unenhanced_sommerfeld_coefficient_mJ_per_K2_per_mol_of_atoms": 0.9, "density_g_per_cm3": 9.33, "volume_Å3_per_atom": 18.34, "magnetic_order": "antiferromagnetic", "kind_of_order_is_decided_in_this_method": true, "net_moment_μB_per_formula_unit": 0.0, "formation_energy_with_spin_orbit_eV_per_atom": -1.08, "band_gap_with_spin_orbit_eV": 0.0, "states_at_fermi_level_with_spin_orbit_per_eV_per_atom": 0.38, "dimensions_of_bonding": 3, "is_polar": false, "nearest_neighbours_Å": {"Pt–Si": 2.44, "Mn–Si": 2.54, "La–Si": 3.23}, "neighbours": {"La": "8 Si (4 at 3.23 and 4 at 3.28 Å), 6 Pt (4 at 3.26 and 2 at 3.36 Å) and 2 Mn at 3.36 Å", "Mn": "4 Si at 2.54 Å, 4 Pt at 3.00 Å and 4 La at 3.36 Å", "Pt1": "4 Si at 2.54 Å, 4 Mn at 3.00 Å and 4 La at 3.36 Å", "Pt2": "5 Si (4 at 2.44 and 1 at 2.50 Å) and 4 La at 3.26 Å", "Si1 and Si2": "4 Pt at 2.44 Å, 4 Si at 3.00 Å and 4 La at 3.28 Å", "Si3": "3 Pt (1 at 2.50 and 2 at 2.54 Å), 2 Mn at 2.54 Å and 4 La at 3.23 Å"}, "shortest_distances_of_other_pairs_Å": {"Pt–Pt": 3.85}, "lowest_mixture_of_other_formulas": [{"formula": "LaPt2Si2", "space_group": "P4/nmm", "share_of_atoms": 0.6, "formation_energy_eV_per_atom": -1.189, "structure_is_from": "the Materials Project"}, {"formula": "Mn5Si3", "space_group": "P6_3/mcm", "share_of_atoms": 0.16, "formation_energy_eV_per_atom": -0.378, "structure_is_from": "the Materials Project"}, {"formula": "La2PtSi3", "space_group": "P6/mmm", "share_of_atoms": 0.12, "formation_energy_eV_per_atom": -1.102, "structure_is_from": "our own calculations"}, {"formula": "LaPtSi", "space_group": "I4_1md", "share_of_atoms": 0.12, "formation_energy_eV_per_atom": -1.249, "structure_is_from": "the Materials Project"}], "energy_above_that_mixture_meV_per_atom": -29}, "notes_on_the_results": {"notes": ["The relaxed crystal is itself among the listed phases, one from Alexandria.", "In its magnetic order, a distortion shifts atoms by up to 0.01 Å, which is averaged out in the structure that is given."]}, "run_times": {"relaxation_and_ground_state": ["The learned potential PET-OMat, first guess at the structure, which DFT may not use (10 atoms): 10 s on 4 vCPUs (AMD EPYC).", "r²SCAN single point, 3 runs (10 atoms, spin-polarised): from 15 s (64 k-points) to 30 s (392 k-points, light settings) on 4 vCPUs (AMD EPYC), summing to 75 s.", "r²SCAN single point, 10 runs (spin-polarised): from 11 s (20 atoms, 128 k-points, light settings) to 89 s (40 atoms, 98 k-points, light settings) on 16 vCPUs (AMD EPYC), summing to 5.5 min.", "r²SCAN relaxation, 2 runs (spin-polarised, 5 steps): 20 s (10 atoms, 200 k-points) and 54 s (20 atoms, 112 k-points) on 16 vCPUs (AMD EPYC).", "r²SCAN single point with band energies (20 atoms, 240 k-points, bands at 113 k-points, spin-polarised): 1.9 min on 16 vCPUs (AMD EPYC).", "r²SCAN single point with density of states (20 atoms, 60 k-points, 480-point k-mesh for the density of states, spin-polarised): 55 s on 16 vCPUs (AMD EPYC).", "r²SCAN+SOC single point with density of states (20 atoms, 60 k-points, 480-point k-mesh for the density of states): 11 min on 16 vCPUs (AMD EPYC).", "Together these used 5.4 vCPU-hours."]}}